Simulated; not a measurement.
{"formula": "In7Cr9S24", "space_group": "Cm", "property": "surface energy and band edges", "of": {"face": "(0 1 0)", "termination": "In, with 2 S at 0.09 Å, InCr2S4 at 1.75 Å, 2 S at 3.31 Å, Cr at 3.43 Å and CrS at 3.54 Å beneath it as cut"}, "method": {"name": "r²SCAN on a slab, with HSE06 for the band edges that are marked so", "program": "dft", "known_error": "Magnets with a gap are untested, and on ten faces of other crystals ionisation energies were on average 0.8 eV too low in r²SCAN and 0.4 eV off in HSE06, and up to 1.7 and 1.1 too low."}, "notes": ["The slab was started in the crystal's magnetic order, and no other was tried at the face.", "The band edges are the crystal's own, and leave out the face's states in the gap.", "The moments are sizes, for each element's outermost atoms, however deep those lie. Each is within a sphere whose radius is about 0.4 of its atom's shortest bond, so a change in that bond at the face changes the value by that alone.", "The cut breaks 10.6 In–S (2.47 to 2.70 Å) bonds per nm², for the two new faces together.", "The slab's atoms weren't shaken in DFT, so any distortion that orders the orbitals at the face may have been missed. In our tests with a U on six faces whose ions have a choice of orbitals, shaking lowered two surface energies, by 12 and 23%.", "The slab is bare and stoichiometric. A learned potential (PET-OMat) chose its cut and starting positions, from which r²SCAN relaxed it, with its middle held. A reconstruction may have been missed.", "The remaining notes are on the crystal's structure and ground state.", "r²SCAN can choose the wrong magnetic order, or give one to a crystal that really has none."], "caution": "The crystal's structure or ground state is in some doubt; see the notes after the results.", "structure": {"cell": {"a": 12.611, "b": 22.011, "c": 7.273, "beta": 124.75}, "sites": [["In", "2a", 0, 0, 0], ["In", "2a", 0.2465, 0, 0.7464], ["In", "2a", 0.612, 0, 0.8876], ["In", "4b", 0.245, 0.3329, 0.7427], ["In", "4b", 0.3607, 0.2421, 0.3553], ["Cr", "2a", 0.6253, 0, 0.367], ["Cr", "4b", 0.1271, 0.165, 0.3663], ["Cr", "4b", 0.1273, 0.1659, 0.8798], ["Cr", "4b", 0.3671, 0.0863, 0.3571], ["Cr", "4b", 0.37, 0.4176, 0.3733], ["S", "2a", 0.3671, 0, 0.575], ["S", "2a", 0.3882, 0, 0.1588], ["S", "2a", 0.859, 0, 0.5851], ["S", "2a", 0.8689, 0, 0.1507], ["S", "4b", 0.1029, 0.4236, 0.5941], ["S", "4b", 0.1059, 0.0913, 0.6051], ["S", "4b", 0.1147, 0.2376, 0.1123], ["S", "4b", 0.118, 0.2379, 0.6135], ["S", "4b", 0.1359, 0.0917, 0.1292], ["S", "4b", 0.1405, 0.42, 0.1624], ["S", "4b", 0.3555, 0.1577, 0.5896], ["S", "4b", 0.3559, 0.1591, 0.1071], ["S", "4b", 0.3868, 0.3391, 0.1577], ["S", "4b", 0.3892, 0.3373, 0.6151]], "relaxed_in": "r²SCAN", "starting_structure": "a calculated one from the Materials Project", "slab": {"atoms": 160, "thickness_A": 44.0, "surface_cell": {"a": 7.27, "b": 10.36, "gamma": 90.5}}}, "values": {"surface_energy_J_per_m2": 0.72, "ionisation_energy_eV": 5.74, "electron_affinity_eV": 4.96, "ionisation_energy_hse06_eV": 6.12, "electron_affinity_hse06_eV": 4.64, "gap_at_face_eV": 0.48, "empty_surface_states_below_conduction_bottom_eV": 0.31, "tensile_surface_stress_averaged_over_directions_N_per_m": 0.4, "outer_atoms_move_out_from_slab_middle_A": {"In": 0.03}, "moment_within_spheres_of_topmost_atoms_μB": {"Cr": 2.58}, "their_moment_within_spheres_in_the_crystal_μB": {"Cr": 2.75}}, "ground_state": {"method": "r²SCAN", "program": "dft", "energy_above_hull_meV_per_atom": 6, "magnetic_order": "antiferromagnetic"}, "notes_on_the_results": {"notes": ["The remaining notes are on the crystal's structure and ground state.", "Without a U, the gap in r²SCAN of a compound with moments on an open d shell can be several times too narrow."]}, "run_times": {"this_property": ["The learned potential PET-OMat, first guess at the structure, which DFT may not use (80 atoms): 17 s on 4 vCPUs (AMD EPYC).", "The learned potential PET-OMat, screening and relaxations of candidate slabs, 5 runs: from 12 s (at most 96 atoms) to 11 min (at most 200 atoms, 9 faces) on 16 vCPUs, summing to 21 min.", "r²SCAN single point, 7 runs (spin-polarised): from 60 s (80 atoms, 6 k-points, cell with vacuum) to 27 min (240 atoms, 3 k-points, cell with vacuum) on 16 vCPUs, summing to 42 min.", "r²SCAN single point, 8 runs (spin-polarised): from 12 min (160 atoms, 12 k-points, cell with vacuum) to 42 min (240 atoms, 12 k-points, cell with vacuum) on 32 vCPUs, summing to 3.2 h.", "r²SCAN relaxation in a fixed cell, 6 runs (spin-polarised, cell with vacuum): from 7.9 min (160 atoms, 3 k-points, 7 steps) to 26 min (240 atoms, 8 k-points, 6 steps) on 32 vCPUs, summing to 92 min.", "r²SCAN relaxation in a fixed cell, 2 runs (spin-polarised, cell with vacuum): 3.8 min (80 atoms, 12 k-points, 7 steps) and 6.9 min (160 atoms, 3 k-points, 6 steps) on 16 vCPUs (AMD EPYC).", "r²SCAN single point, out of memory, 2 runs (240 atoms, spin-polarised, cell with vacuum): 42 s (24 k-points) and 44 s (12 k-points) on 16 vCPUs (Intel Xeon).", "r²SCAN single point with band energies, 3 runs (spin-polarised): from 52 s (80 atoms, 12 k-points, bands at 1 k-point) to 41 min (160 atoms, 12 k-points, bands at 17 k-points, cell with vacuum) on 16 vCPUs, summing to 43 min.", "HSE06 single point with band energies (80 atoms, 4 k-points, bands at 1 k-point, spin-polarised): 3.9 min on 32 vCPUs (AMD EPYC).", "HSE06 single point (80 atoms, 6 k-points, spin-polarised, cell with vacuum): 11 min on 16 vCPUs (AMD EPYC).", "Together these used 187 vCPU-hours.", "These runs were for 4 cuts of its faces together."]}}